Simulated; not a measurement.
{"formula": "TeS2", "space_group": "R-3m", "property": "relaxed structure and formation energy", "method": {"name": "r²SCAN+rVV10", "program": "our DFT code", "known_error": "On layered crystals in our tests, it missed measured formation enthalpies by 0.08 eV per atom and volumes by 1.9% on average. Its competing phases and elements may have used any of our builds. Put on one zero, their energies agreed within 0.13 meV per atom in nine of ten, but about one magnetic run in fifty ended in another state."}, "notes": ["A learned potential took the relaxation's first steps, and DFT finished it. No distortion of lower symmetry was looked for, except any that an order of spins or orbitals brings, so the crystal may be unstable against one.", "The values with spin–orbit coupling rest on a further run, with no atom moved. All the others leave it out. In our tests on six compounds, our DFT code and VASP differed by 0.01 eV per atom on average in the coupling's effect on the formation energy.", "The hull is built from a list of measured and predicted phases of these elements, in the same method. Most of those were relaxed by a learned potential and then loosely by DFT, which in a few left the potential's cell as it was.", "The formation energy is relative to trigonal Te and orthorhombic S₈."], "caution": "Some of these results are doubtful; see the notes after them.", "structure": {"cell": {"a": 3.794, "c": 18.003}, "sites": [["Te", "3a", 0, 0, 0], ["S", "6c", 0, 0, 0.2475]], "relaxed_in": "r²SCAN+rVV10", "before_relaxation": {"source": "a calculated one from the Open Quantum Materials Database", "space_group": "R-3m", "cell": {"a": 3.825, "c": 18.541}, "sites": [["Te", "3a", 0, 0, 0], ["S", "6c", 0, 0, 0.2498]]}}, "values": {"formation_energy_eV_per_atom": 0.089, "energy_above_hull_meV_per_atom": 89, "cohesive_energy_eV_per_atom": 2.8, "band_gap_eV": 0.47, "gap_is_direct": false, "least_direct_gap_eV": 0.6, "density_g_per_cm3": 4.25, "volume_Å3_per_atom": 24.94, "magnetic_order": "none", "formation_energy_with_spin_orbit_eV_per_atom": 0.104, "band_gap_with_spin_orbit_eV": 0.38, "least_direct_gap_with_spin_orbit_eV": 0.51, "dimensions_of_bonding": 2, "is_polar": false, "nearest_neighbours_Å": {"Te–S": 2.68}, "neighbours": {"Te": "6 S at 2.68 Å [TeS₆ octahedron]", "S": "3 Te at 2.68 Å"}, "lowest_mixture_of_other_formulas": [{"formula": "S", "share_of_atoms": 0.667}, {"formula": "Te", "share_of_atoms": 0.333}], "energy_above_that_mixture_meV_per_atom": 89}, "notes_on_the_results": {"notes": ["With a gap as narrow as this crystal's, r²SCAN+rVV10 can put the wrong valley lowest, as it does in Ge.", "Through its 6 S, Te shares edges with 6 Te.", "The strongest bonds, judged by their lengths, form layers, and the shortest contact between those is S–S at 3.64 Å.", "Another structure of this formula, one built by analogy with a form of TeSe₂, in space group C2, whose strongest bonds, judged by their lengths, form chains, lies 37 meV per atom below the crystal. That structure has a formation energy of 0.053 eV per atom and 26.9 Å³ per atom, and is listed with 3 atoms in its primitive cell. On its own mesh of k-points, that structure's gap is 1.4 eV in r²SCAN+rVV10.", "No moments survive from a start with parallel spins.", "The band gap is indirect, from a point near k = (0.21, 0.21, 0) to the zone-boundary point k = (0, 0, 1.5). The least direct gap lies at the zone-boundary point k = (0, 0, 1.5). Here k is in the reciprocal axes of the conventional cell.", "In r²SCAN+rVV10, a gap as narrow as this crystal's is often half the real one, or less."]}, "run_times": {"relaxation_and_ground_state": ["The learned potential PET-MAD, first guess at the structure, which DFT may not use (3 atoms): 8 s on 4 vCPUs (Intel Xeon).", "Our DFT code, r²SCAN+rVV10 single point, 2 runs (3 atoms): 3 s (196 k-points) and 5 s (108 k-points, spin-polarised) on 4 vCPUs (Intel Xeon 6975P-C).", "Our DFT code, r²SCAN+rVV10 relaxation, 2 runs (3 atoms): 7 s (500 k-points, 4 steps) and 17 s (256 k-points, 7 steps) on 4 vCPUs.", "Our DFT code, r²SCAN+rVV10 single point with band energies, 2 runs (3 atoms, 320 k-points): 3 s (bands at 156 k-points) and 3 s (bands at 30 k-points) on 4 vCPUs (AMD EPYC).", "Our DFT code, r²SCAN+rVV10+SOC single point with band energies (3 atoms, 196 k-points, bands at 10 k-points): 6 s on 4 vCPUs (Intel Xeon Platinum 8488C).", "Together these used 3.5 vCPU-minutes."]}}